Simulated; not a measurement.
{"formula": "Hf2N2S", "space_group": "Immm", "property": "large polarons", "method": {"name": "r²SCAN, by Fröhlich's model and Feynman's solution of it, from the band masses, the Born charges and the vibrations at Γ", "program": "dft", "known_error": "In our tests on six simple semiconductors and halides, the electrons' coupling lay within 20% of the value that follows from measurements in five (listed by Devreese, arXiv:cond-mat/0004497) and was half of it in CuCl (whose measured phonon we took from memory), and holes, edges of d or f bands and compounds of Pb, Bi or Po weren't tested."}, "notes": ["Spin–orbit coupling is left out. Where an edge is made of the levels of Hf, other than s levels, it can change that carrier's mass severalfold, and the other values change with the mass.", "Masses are in electron masses, at the polar phonons' energy from each band edge, and α is the Fröhlich coupling. The model leaves out short-range forces, which can trap a carrier whatever its α.", "The remaining notes are on the crystal's structure and ground state.", "A real form can lie above another if it is made at high pressure or temperature. DFT can also misrank two forms, as r²SCAN puts rutile above anatase, and hcp Co above bcc.", "The gap in r²SCAN is typically 20 to 30% too narrow, by our tests."], "caution": "The crystal's structure or ground state is in some doubt; see the notes after the results.", "values": {"electron_frohlich_coupling": 1.17, "electron_polaron_binding_meV": 77, "electron_polaron_mass_m_e": 0.74, "hole_frohlich_coupling": 1.19, "hole_polaron_binding_meV": 79, "hole_polaron_mass_m_e": 0.76, "mean_longitudinal_polar_phonon_meV": 67}, "structure": {"cell": {"a": 3.504, "b": 4.13, "c": 11.454}, "sites": [["Hf", "4i", 0, 0, 0.174], ["N", "4j", 0.5, 0, 0.2786], ["S", "2b", 0, 0.5, 0.5]], "relaxed_in": "r²SCAN", "starting_structure": "a calculated one from the Materials Project"}, "ground_state": {"method": "r²SCAN", "program": "dft", "energy_above_hull_meV_per_atom": 44, "magnetic_order": "none"}, "notes_on_the_results": {"notes": ["ε∞ is 7.09 and ε₀ is 25.9, and 1/ε∞ − 1/ε₀, as a mean over directions, is 0.0983. The longitudinal polar modes that screen most lie between 30 and 87 meV.", "Electrons, at Γ: the conductivity mass is 0.55, and α uses ⟨√m⟩² = 0.68. Summed over the polar modes, α is 1.17, and with a mean phonon of 65 meV the length √(ħ/2mω) is 9.3 Å. The polaron is bound by 77.2 meV, and its mass is 0.74. With the band's anisotropy, the coupling adds to the polaron's mass, to first order, as α = 1.58 would in a round band. By direction and band, the masses run from about 0.30 to 11 or more, so one mass stands for them only roughly.", "Holes, at Γ: the conductivity mass is 0.57, and α uses ⟨√m⟩² = 0.70. Summed over the polar modes, α is 1.19, and with a mean phonon of 65 meV the length √(ħ/2mω) is 9.2 Å. The polaron is bound by 78.6 meV, and its mass is 0.76. With the band's anisotropy, the coupling adds to the polaron's mass, to first order, as α = 1.53 would in a round band. By direction and band, the masses run from about 0.33 to 6.1 or more, so one mass stands for them only roughly.", "Each band within 0.12 eV of an edge is calculated out to 0.4 Å⁻¹ from it, and interpolated smoothly between the calculated directions. The conductivity mass is from the carriers' mean squared speed in those bands, by Boltzmann's weights. Their kT is set to two fifths of the phonons' energy, so that a parabolic band's current would be carried at that energy.", "For the coupling and the range of masses, a band is taken as a parabola in each direction, which understates α and the polaron's mass where it flattens further out. Where it doesn't reach the phonons' energy, the parabola is fitted where it comes nearest to that, and is rough. In the coupling, a split-off band counts by its Boltzmann factor at 300 K, or is left out if it's over 0.04 eV away and flat in some direction. A polaron's mass is the conductivity mass times the factor that Feynman's whole solution gives for the ellipsoid that best fits its band.", "The remaining notes are on the crystal's structure and ground state.", "The crystal lies 44 meV per atom above another structure of this formula, one built by analogy with a form of Zr₂N₂S, in space group P6_3/mmc."]}, "run_times": {"this_property": ["r²SCAN DFPT Γ-point phonons, permittivity and Born charges with their ground state (5 atoms, 200 k-points, further k-points of its own for the field's response): 25 s on 16 vCPUs (AMD EPYC).", "r²SCAN single point with band energies, 4 runs (5 atoms, 144 k-points): from 6 s (bands at 25 k-points) to 23 s (bands at 169 k-points) on 4 vCPUs, summing to 43 s.", "Together these used 9.5 vCPU-minutes."]}}